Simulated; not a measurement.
{"formula": "Tl2PbAuBr6", "space_group": "P-1", "property": "effective masses", "method": {"name": "r²SCAN+rVV10 without spin–orbit coupling or phonons, as the bare bands' conductivity masses, averaged over each edge's carriers at 300 K", "program": "The DFT code and BoltzTraP2 26.3.1", "known_error": "We have no test on magnets, whose masses depend strongly on the functional."}, "notes": ["A carrier's mass is the harmonic mean over directions.", "The distance to the next band is the least at one k-point, among the states within 0.1 eV of the edge.", "Spin–orbit coupling on its heavy atoms can change the masses markedly.", "The moments are held in their order, which a real crystal may have lost at 300 K. Another order, even of nearly the same energy, can halve or double a heavy mass.", "Values are capped at 50 mₑ. A heavier mass is only rough, and the interpolation's noise can make it far too light.", "The remaining notes are on the crystal's structure and ground state.", "Without spin–orbit coupling, the gap in r²SCAN+rVV10 of a compound of Pb, Bi or Po can be far wider than the real one, as it is in PbTe and Bi₂Te₃.", "r²SCAN+rVV10 can choose the wrong magnetic order, or give one to a crystal that really has none."], "caution": "Some of these results are doubtful; see the notes after them.", "values": {"electron_mass_mₑ": 1.3, "electron_masses_by_direction_mₑ": {"along [1−10]": 0.52, "at 5° from [110]": 2.2, "normal to the ab plane": "over 50"}, "electron_density_of_states_mass_mₑ": 3.6, "effective_density_of_conduction_states_at_300_K_per_cm3": 1.7e+20, "distance_to_the_next_conduction_band_of_its_spin_eV": 2.1, "hole_mass_mₑ": 0.35, "hole_masses_by_direction_mₑ": {"at 11° from b": 0.13, "at 18° from a": 1.6, "at 12° from the normal to the ab plane": 4.6}, "hole_density_of_states_mass_mₑ": 1.3, "effective_density_of_valence_states_at_300_K_per_cm3": 3.5e+19, "distance_to_the_next_valence_band_of_its_spin_eV": 0.49}, "structure": {"cell": {"a": 7.081, "b": 7.801, "c": 7.88, "alpha": 116.15, "beta": 116.41, "gamma": 92.61}, "sites": [["Tl", "2i", 0.2526, 0.7855, 0.5125], ["Pb", "1a", 0, 0, 0], ["Au", "1e", 0.5, 0.5, 0], ["Br", "2i", 0.2155, 0.1797, 0.4819], ["Br", "2i", 0.2235, 0.3812, 0.0739], ["Br", "2i", 0.3341, 0.7901, 0.9859]], "relaxed_in": "r²SCAN+rVV10", "starting_structure": "a calculated one from the Alexandria database"}, "ground_state": {"method": "r²SCAN+rVV10", "program": "dft", "energy_above_hull_meV_per_atom": 93, "magnetic_order": "antiferromagnetic"}, "notes_on_the_results": {"notes": ["Electrons: 0.52 mₑ along [1−10], 2.24 at 5° from [110] and 65 normal to the ab plane, with a harmonic mean of 1.26. Their density-of-states mass, with all bands and valleys, is 3.56 mₑ. At the edge's own wavevector, the next band of its spin lies 2.57 eV higher. Among the states within 0.1 eV of the edge, that vertical distance falls to about 2.10 eV.", "The gap of these bands, 0.19 eV, is well under HSE06's, 0.79, so a light band's mass is probably too light.", "The magnetic cell is twice as large as the crystal's primitive cell. That folds the bands, so the next band can be the same one, brought from another wavevector.", "A check of the slopes at some points suggests that the interpolation makes the electrons about 11% too heavy.", "The remaining notes are on the crystal's structure and ground state.", "The crystal's relaxation began in space group P1 with 10 atoms in the primitive cell, and ended within 0.03 Å of the higher symmetry of space group P-1.", "Against the structure on which the magnetic orders were first compared, the lowest one's relaxation strains the crystal by up to 1.1% and shifts atoms by up to 0.07 Å."]}, "run_times": {"this_property": ["r²SCAN+rVV10 single point with band energies, 7 runs (20 atoms, 168 k-points, spin-polarised): from 1.9 min (bands at 2 k-points) to 6.7 min (bands at 320 k-points) on 16 vCPUs (Intel Xeon), summing to 30 min.", "BoltzTraP2, band interpolation and Boltzmann transport (20 atoms, 6 bands, 675 irreducible k-points): 28 s on 4 vCPUs (AMD EPYC).", "Together these used 8.1 vCPU-hours."]}}